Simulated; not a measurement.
{"formula": "Ni6RuPt", "space_group": "P4/mmm", "property": "Mössbauer parameters", "of": {"nucleus": "99Ru"}, "method": {"name": "r²SCAN", "program": "dft", "known_error": "In our tests its isomer shifts missed 11 measured ones by 0.06 mm/s on average, of a range of 1.9."}, "notes": ["The parameters are for atoms at rest. Velocities are for the γ ray of 89.4 keV. The coupling is eQVzz, for the excited level's tabulated quadrupole moment Q of +231 mb (Stone, IAEA, INDC(NDS)-0833, 2021).", "The hyperfine field rests on the calculated magnetic order, leaves out its orbital and dipolar parts, which can be as large, and isn't given as a value. In our tests on two oxides, with parallel spins, it was 0.9 and 2.9 times the measured one.", "The isomer shift is against Ru metal, from the density at the nucleus by a straight line that is fitted to the measured shifts of 11 sites. Four of those are complex ions, which we calculated in salts of our own choice. We haven't compared this nucleus's calculated couplings with measured ones.", "Spin–orbit coupling is left out, which can move the gradients at and beside Pt. In our tests it moved some heavy elements' by next to nothing, and Bi's in Bi₂Se₃ by over half.", "The gradients are those of the magnetic state, whose order, uneven filling of the orbitals or slight distortion can give a site a gradient or an asymmetry that the structure's symmetry forbids.", "The remaining notes are on the crystal's structure and ground state.", "The magnetic orders were compared without spin–orbit coupling, which is strong on Ru, and can change which is lowest.", "r²SCAN can give a metal moments that are too large, or that the real one lacks, and can choose the wrong order."], "caution": "Some of these results are doubtful; see the notes after them.", "structure": {"cell": {"a": 3.619, "c": 7.19}, "sites": [["Ni", "1a", 0, 0, 0], ["Ni", "1b", 0, 0, 0.5], ["Ni", "4i", 0, 0.5, 0.2451], ["Ru", "1c", 0.5, 0.5, 0], ["Pt", "1d", 0.5, 0.5, 0.5]], "relaxed_in": "r²SCAN", "starting_structure": "a calculated one from the Alexandria database"}, "values": {"sites": {"Ru": {"isomer_shift_mm_per_s": -0.08, "quadrupole_coupling_mm_per_s": 0.05, "Vzz_1e21_V_per_m2": 0.63, "asymmetry": 0, "Vzz_axis": "along c", "contact_hyperfine_field_T": null}}}, "ground_state": {"method": "r²SCAN", "program": "dft", "energy_above_hull_meV_per_atom": 57, "magnetic_order": "ferromagnetic"}, "notes_on_the_results": {"notes": ["At Ru, a coarser mesh of k-points changes the quadrupole coupling by 0.01 mm/s.", "At Ru the calculation gives a contact hyperfine field of −47.2 T, counted as positive along the crystal's net spin moment.", "By Löwdin's projections, Ru's d orbitals hold 7.40 electrons, and dxy + dx²−y² − (dxz + dyz)/2 − dz² is +0.02, with z along the axis of Vzz. These counts move charge from anions to cations, so they compare only between sites with like neighbours, and to about 0.03 electron. A positive imbalance makes Vzz more positive, but uneven p orbitals, which aren't counted, often outweigh it."]}, "run_times": {"this_property": ["r²SCAN single point with electric field gradients, 2 runs (8 atoms, spin-polarised): 48 s (1,960 k-points) and 91 s (4,096 k-points) on 16 vCPUs (AMD EPYC).", "r²SCAN single point (8 atoms, 968 k-points, spin-polarised): 61 s on 4 vCPUs (AMD EPYC).", "Together these used 41 vCPU-minutes."]}}